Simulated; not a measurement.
{"formula": "SmScO3", "space_group": "Pnma", "property": "relaxed structure and ground state", "method": {"name": "r²SCANh", "program": "our DFT code", "in_general": "The crystal is relaxed with density functional theory in our DFT code, a plane-wave PAW code, using r²SCANh, a hybrid of r²SCAN with a tenth of exact exchange, with spin. DFT starts from a learned potential's guess (PET-MAD or PET-OMat) where that lies near the starting structure, and from the starting structure too where the guess goes far. A few collinear magnetic orders are tried wherever a moment survives, and the relaxation keeps the starting symmetry unless such an order lowers it. All this is at 0 K, for perfectly ordered crystals, without zero-point energy, spin–orbit coupling, a Hubbard U or long-range dispersion forces. Here r²SCAN relaxes each crystal first and searches its magnetic orders. r²SCANh then relaxes it again on a coarser k-mesh, and its energy is corrected to the usual mesh by the change that r²SCAN shows between the two. That leaves an error of about 2 meV per atom in an insulator, and up to 20 in a metal. Where both functionals give a crystal no moments and a gap of over 0.15 eV, and r²SCAN shows that the coarser mesh displaces its structure, that is corrected in the same way.", "caveats": ["Holding 4f in the core can leave false steps in formation energy against La and Lu, which keep it in the valence. We haven't measured them in r²SCANh. A frozen 4f shell overstates the lanthanides' contraction. In our r²SCAN tests against measured cells, insulators' volumes were typically 2% too large with Pr or Nd and 1 to 2% too small with Dy to Tm, against 0.5% too large with Y, La or Lu.", "Our PAW files hold the 4f electrons of Sm in the core, as those of a trivalent ion, so its 4f moments and levels are left out unless a method treats that shell by name."]}, "notes": ["Sm is calculated as trivalent, with its 4f electrons held in the core, so their moment and levels are left out. Its PAW file is pslibrary's, regenerated by Quantum ESPRESSO 7.5's atomic code with an added f projector that was set by agreement with VASP.", "Holding 4f in the core can leave false steps in formation energy against La and Lu, which keep it in the valence. We haven't measured them in r²SCANh. A frozen 4f shell overstates the lanthanides' contraction. In our r²SCAN tests against measured cells, insulators' volumes were typically 2% too large with Pr or Nd and 1 to 2% too small with Dy to Tm, against 0.5% too large with Y, La or Lu."], "values": {"volume_Å3_per_atom": 12.62, "density_g_per_cm3": 6.41, "band_gap_eV": 5.95, "least_direct_gap_eV": 5.95, "magnetic_order_without_4f_moments": "none"}, "structure": {"cell": {"a": 5.762, "b": 7.953, "c": 5.506}, "sites": [["Sm", "4c", 0.0599, 0.25, 0.4826], ["Sc", "4a", 0, 0, 0], ["O", "4c", 0.454, 0.25, 0.6165], ["O", "8d", 0.1973, 0.5611, 0.6954]], "relaxed_in": "r²SCANh", "starting_structure": "a measured one from the Crystallography Open Database", "before_relaxation": {"space_group": "Pnma", "cell": {"a": 5.762, "b": 7.967, "c": 5.534}, "sites": [["Sm", "4c", 0.0569, 0.25, 0.4854], ["Sc", "4a", 0, 0, 0], ["O", "4c", 0.4512, 0.25, 0.6118], ["O", "8d", 0.1944, 0.5606, 0.6986]]}}, "measured": ["Measured at an unlisted temperature: a = 5.762 Å, b = 7.967 Å and c = 5.534 Å (Liferovich and Mitchell, Journal of Solid State Chemistry 177, 2188, 2004; COD 1532830). The relaxed volume is 0.7% smaller. In the measured cell, the relaxed fractional coordinates put every atom within 0.04 Å of its measured place."], "notes_on_the_results": {"notes": ["Relaxed SmScO₃: space group Pnma, 20 atoms in the primitive cell, 12.62 Å³ per atom, 6.41 g/cm³", "Neighbours: Sm has 8 O at 2.29 to 2.85 Å [1 more O at 3.35 Å]. Sc has 6 O (2 at 2.08 and 4 at 2.11 Å) [ScO₆ octahedron]. O1 has 2 Sc at 2.11 Å and 2 Sm at 2.29 and 2.39 Å. O2 has 2 Sc at 2.08 and 2.11 Å (144° apart) and 3 Sm (1 at 2.33, 1 at 2.59 and 1 at 2.85 Å). The shortest Sm–Sc distance is 3.22 Å, Sm–Sm 3.86 Å and Sc–Sc 3.98 Å.", "Formation energy: −3.862 eV per atom, from rhombohedral Sm (space group R-3m), hcp Sc (space group P6_3/mmc, ferromagnetic in the lowest state that our search found in r²SCANh, unlike the real metal; the moments lower it by about 75 meV per atom) and O₂ molecules.", "Magnetism: no moments. Sm's 4f moment is left out, since its 4f electrons are held in the core.", "r²SCAN had relaxed the crystal to 12.68 Å³ per atom.", "Band gap (r²SCANh): 5.95 eV, direct, at Γ. On this structure r²SCAN's gap is 5.01 eV, and direct."]}, "run_times": {"this_calculation": ["Our DFT code, r²SCAN single point, 4 runs (20 atoms): from 8 s (18 k-points) to 26 s (150 k-points) on 4 vCPUs, summing to 64 s.", "Our DFT code, r²SCAN relaxation (20 atoms, 36 k-points, 5 steps): 10 s on 4 vCPUs (AMD EPYC 9R45).", "Our DFT code, r²SCANh relaxation (20 atoms, 18 k-points, 4 steps): 2.2 min on 16 vCPUs (Intel Xeon).", "Our DFT code, r²SCAN single point with band energies (20 atoms, 36 k-points, bands at 70 k-points): 11 s on 16 vCPUs (AMD EPYC).", "Our DFT code, r²SCAN single point with band energies (20 atoms, 36 k-points, bands at 5 k-points): 7 s on 4 vCPUs (AMD EPYC).", "Our DFT code, r²SCANh single point (20 atoms, 24 k-points): 31 s on 16 vCPUs (AMD EPYC).", "Together these used 52 vCPU-minutes."]}}